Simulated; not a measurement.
{"title": "The residual resistivity of Mo (bcc) with B between the sites, 12.0 for each 100 of all its sites", "composition, at.%": {"Mo": 89.3, "B": 10.7}, "the perfect crystal": "Mo (bcc), Im-3m (229)", "series": ["The residual resistivity of Mo (bcc) with B between the sites", "The residual resistivity of Mo (bcc) with defects, about 12 for each 100 of all the crystal's sites", "The residual resistivity of conductors with B between the sites, about 12 for each 100 of all the crystal's sites"], "method": "The Kubo–Greenwood formula, summed by our own script on the levels and velocities of plane-wave PAW DFT in VASP 6.6.1, in r²SCAN, PBEsol and LDA, all on structures that PBEsol relaxed at 520 eV on 2×2×2 k-points. Each method has one self-consistent run on each cell, on 8 other inequivalent k-points, at 400 eV, with a Gaussian smearing of 0.1 eV and the PBE PAW datasets B and Mo. The runs have no spin, and no moments were tried. A periodic cell conducts perfectly by itself, so each one's conductivity, as a mean over directions, was summed with an added scattering rate η of 0.1 to 0.5 eV (a Lorentzian's half width), and fitted to 1/(ρ + aη) + cη. The result is the cells' mean ρ, and the extrapolation is our own. The atoms are at rest, so it leaves out phonons, as well as grain boundaries, surfaces, spin–orbit coupling and localisation beyond the cell.", "structures found by": "Three supercells of different shapes each had 200 Mo sites. In each, 24 B atoms were put at random, but at least 2.45 Å apart, on images of one place. That place is the lowest that the learned potential PET-MAD found for a lone one, by relaxing it from 3 holes and points between neighbours. Each cell was shaken and relaxed on PET-MAD, and PBEsol then relaxed its atoms and its cell. The disorder is frozen in, and wasn't annealed. We didn't calculate whether the crystal would hold so much, or would hold it in this form, so a real film may instead have other defects, clusters or a second phase.", "our tests": "We compared about 680 of our results with about 3 defects for each 100 sites, in PBEsol, with the dilute limit by another method and program, which they needn't match exactly. In hosts with ample carriers, about 530 defects with no spin gave a median of 0.99 times that limit, with four fifths between 0.78 and 1.22 times, and all between 0.3 and 2.5. Another 70 weak scatterers, whose limit is under 5 µΩ·cm, gave 0.8 to 2.3 times, and 34 that were run with spin 0.2 to 1.9. In semimetals and other hosts with few carriers, 46 gave 0.1 to 3.3 times. That leaves out the cases that we call unresolved and ten whose guests lay in another place, and no larger amount was compared. The functionals share these errors, so their spread is no bound on them.", "lab check": "This method narrowly passed its lab check on crystals. r²SCAN (or PBEsol, for three with moments) was off by a factor of 1.32 on average, where our limit for passing is 1.35, against the measured residual resistivities of 21 crystals with 2 to 26% of vacancies or solutes. It gave 0.6 to 1.3 times the measured value, but 3.5 times for one nitride whose perfect crystal is unstable. It put in the right order all ten pairs that differ only in amount, and whose measured values differ by over 20%. None had interstitials or exchanged atoms, and none was of NiAl, TiN, Ru, Mo, Rh or Ir.", "results": {"r²SCAN": {"the residual resistivity, in µΩ·cm": 59.6, "the same from each cell alone, µΩ·cm": [59.5, 59.5, 59.7], "the same from η of 0.2 to 0.6 eV, µΩ·cm": 60.7, "the same for the perfect crystal, which should give zero, µΩ·cm": 0.1, "states at the Fermi level, per eV and atom": 0.62, "the perfect crystal's states there": 0.52}, "PBEsol": {"the residual resistivity, in µΩ·cm": 57.3, "the same from each cell alone, µΩ·cm": [56.2, 58.3, 57.6], "the same from η of 0.2 to 0.6 eV, µΩ·cm": 58.3, "the same for the perfect crystal, which should give zero, µΩ·cm": 0.1, "states at the Fermi level, per eV and atom": 0.68, "the perfect crystal's states there": 0.57}, "LDA": {"the residual resistivity, in µΩ·cm": 56.6, "the same from each cell alone, µΩ·cm": [55.1, 57.7, 56.9], "the same from η of 0.2 to 0.6 eV, µΩ·cm": 57.5, "the same for the perfect crystal, which should give zero, µΩ·cm": 0.1, "states at the Fermi level, per eV and atom": 0.68, "the perfect crystal's states there": 0.57}}, "the methods' range, as % of their mean": 5, "the resistivity over the number of defects for each 100 of all the sites, µΩ·cm": {"r²SCAN": 5.0, "PBEsol": 4.8, "LDA": 4.7}, "each element's rough share of the states at the Fermi level within the atoms' spheres, in r²SCAN, %": {"Mo": 99, "B": 1}, "the relaxed cells, in PBEsol": {"density, g/cm³": 9.89, "the perfect crystal's density, g/cm³": 10.5, "swelling over the perfect crystal with as many sites, % by volume (unsure by 0.5 points or more)": 7.3, "a guest's mean number of host atoms within 1.25 times its distance from the second nearest": {"Mo": 6.0}, "the largest principal strain of any cell against the perfect crystal, at equal volumes, % (unsure by up to 2 points)": 1.8, "rms move of the atoms from their sites, Å": 0.25, "shortest and typical distance from an atom of the first element to the nearest of the second, Å": {"B–B": [1.75, 3.13], "B–Mo": [1.99, 2.03], "Mo–Mo": [2.39, 2.6]}}, "the first cell": {"vectors, Å": [[-3.24, -6.31, -12.776], [3.245, -12.64, 6.397], [-14.547, -1.575, 4.781]], "atoms, Å": [["B", -12.88, -17.31, -1.57], ["B", 0.06, -7.9, 1.58], ["B", -13.05, -10.94, -4.84], ["B", -9.69, -9.54, -8.0], ["B", -9.71, -11.1, 1.58], ["B", -9.47, -15.73, -1.62], ["B", -9.8, -7.9, 1.49], ["B", -11.3, -12.72, -3.2], ["B", -4.86, -12.69, 1.8], ["B", -9.62, -11.08, -1.51], ["B", -12.99, -6.31, -1.65], ["B", -1.7, -3.13, -1.57], ["B", -13.11, -12.65, 1.51], ["B", -11.2, -19.03, -3.13], ["B", -3.17, -12.69, -1.54], ["B", -0.01, -17.31, -3.2], ["B", -8.1, -6.19, 3.2], ["B", -6.4, -7.87, 4.87], ["B", -11.27, -14.25, 3.16], ["B", -3.3, -6.28, -4.85], ["B", -1.61, -9.51, 3.27], ["B", -11.31, -12.58, -6.43], ["B", -8.0, -11.03, 6.37], ["B", -6.47, -4.76, -3.18], ["Mo", -9.17, -19.0, -3.23], ["Mo", -7.9, -17.4, -4.82], ["Mo", -6.39, -15.87, -6.32], ["Mo", -6.31, -19.0, -3.2], ["Mo", -4.79, -17.37, -4.74], ["Mo", -3.3, -15.77, -6.38], ["Mo", -1.63, -14.14, -8.0], ["Mo", -1.65, -17.37, -4.71], ["Mo", -14.62, -14.2, -4.83], ["Mo", -13.39, -12.48, -6.37], ["Mo", -0.4, -15.74, -6.32], ["Mo", -13.03, -15.75, -3.17], ["Mo", -11.38, -14.18, -4.85], ["Mo", -9.22, -12.66, -6.37], ["Mo", -7.99, -10.95, -7.94], ["Mo", -6.51, -9.45, -9.64], ["Mo", -4.97, -7.93, -11.23], ["Mo", -12.99, -18.87, 0.01], ["Mo", -10.83, -17.42, -1.62], ["Mo", -9.48, -15.72, -3.66], ["Mo", -7.82, -14.18, -4.79], ["Mo", -6.26, -12.57, -6.33], ["Mo", -4.88, -11.04, -8.0], ["Mo", -3.44, -9.55, -9.65], ["Mo", -7.9, -17.36, -1.56], ["Mo", -6.33, -15.83, -3.19], ["Mo", -4.78, -14.24, -4.82], ["Mo", -3.23, -12.6, -6.49], ["Mo", -1.8, -11.03, -8.01], ["Mo", -4.78, -17.41, -1.56], ["Mo", -3.2, -15.77, -3.19], ["Mo", -1.69, -14.16, -4.86], ["Mo", 0.0, -15.3, -3.2], ["Mo", -16.27, -9.44, -6.51], ["Mo", -14.49, -7.88, -8.01], ["Mo", -15.12, -10.97, -4.87], ["Mo", -13.01, -9.45, -6.41], ["Mo", -11.23, -7.97, -7.94], ["Mo", -14.69, -14.22, -1.68], ["Mo", -13.37, -12.54, -3.39], ["Mo", -11.02, -11.22, -4.76], ["Mo", -9.61, -9.46, -5.97], ["Mo", -8.13, -7.91, -7.98], ["Mo", -6.48, -6.32, -9.58], ["Mo", -12.91, -15.74, -0.1], ["Mo", -11.18, -14.3, -1.75], ["Mo", -9.22, -12.59, -3.08], ["Mo", -7.87, -11.03, -4.72], ["Mo", -6.45, -9.45, -6.38], ["Mo", -4.99, -7.94, -8.02], ["Mo", -3.35, -6.7, -9.67], ["Mo", -11.38, -17.27, 1.56], ["Mo", -9.6, -15.76, 0.4], ["Mo", -7.88, -14.27, -1.56], ["Mo", -6.21, -12.68, -3.19], ["Mo", -4.79, -11.0, -4.84], ["Mo", -3.31, -9.44, -6.46], ["Mo", -1.71, -7.87, -8.03], ["Mo", -7.94, -17.42, 1.61], ["Mo", -6.42, -15.9, 0.0], ["Mo", -4.74, -14.27, -1.57], ["Mo", -3.16, -12.58, -3.57], ["Mo", -1.65, -10.96, -4.9], ["Mo", -3.16, -15.84, 0.02], ["Mo", -1.61, -14.19, -1.47], ["Mo", -0.07, -12.55, -3.21], ["Mo", 0.05, -15.78, 0.01], ["Mo", -14.67, -7.88, -4.9], ["Mo", -12.86, -6.36, -6.43], ["Mo", -14.77, -10.94, -1.68], ["Mo", -13.07, -9.4, -3.31], ["Mo", -11.3, -7.93, -4.77], ["Mo", -9.66, -6.37, -6.36], ["Mo", -13.13, -12.62, -0.54], ["Mo", -11.66, -11.01, -1.79], ["Mo", -9.63, -9.49, -3.03], ["Mo", -8.04, -7.92, -4.75], ["Mo", -6.47, -6.33, -6.41], ["Mo", -1.63, -17.29, -1.65], ["Mo", -12.88, -15.74, 3.31], ["Mo", -11.45, -14.02, 1.14], ["Mo", -9.46, -12.62, 0.03], ["Mo", -7.55, -11.08, -1.55], ["Mo", -6.36, -9.54, -3.22], ["Mo", -4.83, -7.89, -4.86], ["Mo", -3.28, -6.24, -6.85], ["Mo", -9.7, -15.78, 3.26], ["Mo", -7.96, -14.25, 1.66], ["Mo", -6.27, -12.75, 0.06], ["Mo", -4.66, -11.12, -1.59], ["Mo", -3.22, -9.5, -3.22], ["Mo", -1.74, -7.85, -4.83], ["Mo", -6.51, -15.88, 3.28], ["Mo", -4.87, -14.7, 1.63], ["Mo", -3.17, -12.69, 0.48], ["Mo", -1.58, -11.15, -1.54], ["Mo", -0.12, -9.52, -3.23], ["Mo", -1.48, -14.23, 1.66], ["Mo", 0.03, -12.66, 0.11], ["Mo", 1.6, -14.24, 1.7], ["Mo", -16.18, -6.21, -3.31], ["Mo", -14.63, -7.8, -1.65], ["Mo", -12.99, -6.28, -3.66], ["Mo", -13.15, -9.45, -0.15], ["Mo", -11.43, -7.87, -1.62], ["Mo", -9.7, -6.39, -3.17], ["Mo", -8.01, -4.86, -4.75], ["Mo", -12.86, -12.73, 3.54], ["Mo", -11.77, -11.01, 1.47], ["Mo", -9.7, -9.52, 0.03], ["Mo", -8.11, -7.91, -1.53], ["Mo", -6.46, -6.76, -3.13], ["Mo", -4.88, -4.77, -4.76], ["Mo", -11.24, -14.27, 5.21], ["Mo", -9.71, -12.7, 3.13], ["Mo", -7.64, -11.03, 1.55], ["Mo", -6.43, -9.36, -0.03], ["Mo", -4.82, -8.0, -1.52], ["Mo", -3.34, -6.46, -2.83], ["Mo", -1.72, -4.75, -4.81], ["Mo", -9.66, -15.8, 6.47], ["Mo", -8.07, -14.25, 4.85], ["Mo", -6.4, -12.73, 3.27], ["Mo", -4.86, -10.69, 1.49], ["Mo", -3.19, -9.52, -0.04], ["Mo", -1.63, -8.07, -1.53], ["Mo", -4.89, -14.25, 4.84], ["Mo", -3.27, -12.59, 3.3], ["Mo", -1.55, -11.03, 1.67], ["Mo", 0.02, -9.5, 0.08], ["Mo", -1.55, -14.12, 4.86], ["Mo", 0.01, -12.56, 3.2], ["Mo", -12.82, -12.64, 6.48], ["Mo", -14.55, -4.72, -1.56], ["Mo", -14.74, -8.0, 1.59], ["Mo", -13.11, -6.27, 0.38], ["Mo", -11.38, -4.79, -1.58], ["Mo", -13.04, -9.56, 3.26], ["Mo", -11.85, -8.06, 1.58], ["Mo", -9.8, -6.33, -0.02], ["Mo", -8.11, -4.77, -1.62], ["Mo", -3.12, -15.4, 3.26], ["Mo", -11.22, -11.1, 4.76], ["Mo", -9.8, -9.47, 3.07], ["Mo", -7.77, -7.77, 1.67], ["Mo", -6.47, -6.26, -0.03], ["Mo", -4.92, -4.72, -1.59], ["Mo", -3.22, -3.14, -3.15], ["Mo", -11.26, -14.16, 8.07], ["Mo", -9.59, -12.59, 6.43], ["Mo", -8.1, -11.06, 4.36], ["Mo", -6.47, -9.35, 3.28], ["Mo", -4.83, -7.81, 1.56], ["Mo", -3.3, -6.35, 0.08], ["Mo", -1.67, -5.14, -1.54], ["Mo", -8.04, -14.19, 8.03], ["Mo", -6.45, -12.63, 6.41], ["Mo", -4.88, -11.11, 4.89], ["Mo", -3.62, -9.57, 3.3], ["Mo", -1.96, -8.01, 1.71], ["Mo", -0.04, -6.39, 0.04], ["Mo", -3.21, -12.66, 6.39], ["Mo", -1.59, -11.02, 4.84], ["Mo", 0.4, -9.39, 3.13], ["Mo", -0.04, -12.58, 6.46], ["Mo", 1.56, -10.98, 4.86], ["Mo", -14.66, -4.68, 1.68], ["Mo", -13.12, -6.28, 3.26], ["Mo", -11.4, -4.63, 1.58], ["Mo", -9.73, -3.16, -0.01], ["Mo", -12.45, -9.49, 6.31], ["Mo", -11.43, -7.87, 4.69], ["Mo", -10.16, -6.33, 3.03], ["Mo", -8.14, -4.76, 1.53], ["Mo", -6.47, -3.13, -0.12], ["Mo", -11.21, -11.05, 8.0], ["Mo", -9.6, -9.49, 6.35], ["Mo", -8.44, -7.71, 4.77], ["Mo", -6.05, -6.31, 3.32], ["Mo", -4.82, -4.73, 1.51], ["Mo", -3.26, -3.16, -0.04], ["Mo", -1.65, -1.13, -1.56], ["Mo", -10.01, -12.57, 9.73], ["Mo", -8.06, -10.99, 8.38], ["Mo", -6.43, -9.48, 6.34], ["Mo", -4.36, -7.88, 4.9], ["Mo", -3.14, -6.23, 3.22], ["Mo", -1.69, -4.79, 1.58], ["Mo", -0.11, -3.15, -0.02], ["Mo", -1.51, -7.91, 4.79], ["Mo", 0.0, -6.35, 3.13], ["Mo", -12.99, -3.09, 3.19], ["Mo", -13.1, -6.36, 6.32], ["Mo", -11.46, -4.65, 4.71], ["Mo", -9.72, -3.15, 3.17], ["Mo", -8.06, -1.63, 1.5], ["Mo", -8.12, -4.69, 4.79], ["Mo", -6.44, -3.19, 2.75], ["Mo", -4.84, -1.55, 1.56], ["Mo", -0.05, -18.92, -6.3]]}, "run_times": ["relaxations with the learned potential PET-MAD, and not DFT, 5 runs (55 to 224 atoms): 24 to 56 s each on 4 vCPUs (AMD EPYC).", "PBEsol relaxation, in VASP, 8 runs (200 to 224 atoms): 857 to 12,467 s each on 32 vCPUs (AMD EPYC).", "r²SCAN single point with optical matrix elements, in VASP, 6 runs (200 to 224 atoms): 2,000 to 5,223 s each on 32 vCPUs (AMD EPYC, Intel Xeon).", "PBEsol single point with optical matrix elements, in VASP, 6 runs (200 to 224 atoms): 1,331 to 3,003 s each on 32 vCPUs (AMD EPYC).", "LDA single point with optical matrix elements, in VASP, 6 runs (200 to 224 atoms): 1,107 to 4,154 s each on 32 vCPUs (AMD EPYC, Intel Xeon)."]}